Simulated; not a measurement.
{"property": "binding of a point defect to a dislocation", "host": "Si", "host_structure": "diamond-cubic", "dislocation": "30° Shockley partial", "burgers_vector": "1/6⟨112⟩, 2.22 Å long", "line": "⟨110⟩", "glide_plane": "{111}", "form": "glide set, with its core atoms paired along the line", "defect": "Sn in place of Si", "series": ["Substitutes for Si, and its vacancy, at the 30° Shockley partial in Si, by defect", "Sn in place of Si at the dislocations of Si, by dislocation", "Substitutional Sn at the 30° Shockley partial in diamond-cubic elements, by host"], "definition": "The defect's energy in the perfect crystal less that at its best place found at the core, each over the same cell without it, so that a positive value means attraction. The defect is defined by the atoms added and removed, and may take any shape. The main value has the Fermi level at the middle of each method's own gap, and on each side the charge that HSE06 makes stable there, among those found. The cores' own bands keep their filling.", "cell": "A periodic cell of 576 atoms, 15.4 Å long along the line, has two straight dislocations of opposite sign, joined by a ribbon of intrinsic stacking fault. Each lies 18 Å from the nearest other, and the cell was strained to cancel its mean stress, except along the line. One dislocation takes the defect.", "method": "Plane-wave PAW DFT in our DFT code, at 0 K, with no vibrations or spin–orbit coupling. Every run has a cutoff of 330 eV (the middle of its fade, and below the program's default for many elements) and Gaussian smearing of 0.01 eV. r²SCAN relaxed the structures, at its own lattice. The values in HSE06 and a dielectric-dependent r²SCAN hybrid (8.5% exact exchange, which is 1/ε∞ in r²SCAN) are single points on those. Each supercell's energy follows our DFT code's search for lower electronic states, magnetic ones included. The reference is a perfect supercell of 576 atoms with the same length along the line. Forces are under 0.02 eV/Å, at the k-point (¼, ¼, ¼). Charged cells have Kumagai and Oba's correction, with r²SCAN's static permittivity (a mean of 11.7), and the two cells are aligned by the potential at the atoms farthest from the cores. A charge counts only where our own test finds its carriers bound to the defect, and not spread through the cell or along a core. A carrier that only a hybrid's own relaxation would trap is missed.", "search": "At the core the learned potential PET-MAD made 79 relaxations, from unlike sites and from random leaps. At each charge of the main search another learned potential relaxed 59 starts. DFT relaxed 13 structures: the lowest of those and some sites picked for their strain or bonding, and at other charges its own lowest and some with a bond opened. The perfect crystal was searched likewise, with 3 in DFT.", "known_errors": "This kind of calculation missed its small check against measurements. In Si, r²SCAN binds neutral O 44% and neutral B 90% more strongly than measured, and neutral Au 53% more weakly, though measurements average over sites. A weaker check of sites, mostly against images of nitride alloys, passed with 9 of 10: in eight cases in GaN, AlN and diamond (four from one experiment) r²SCAN puts the solute on the observed side of the core, as its size alone would, and in GaN it picks the dislocation that gathers more Al, but not the one that gathers more Mg. Binding energies in other hosts, and the charge levels, are unchecked. In 15 repeats, a cell with 1.8 times the atoms changed r²SCAN's binding by 0.025 eV (3%) on average, and by up to 0.08 eV (20%) for a charged dopant in GaAs. In 5, a longer line changed it by 0.016 eV (1%) on average. In 29 random cases, two searches from different seeds, one twice as wide and neither with exchanges of atoms, gave main values within 0.05 eV in 25. For a vacancy and an interstitial in SiC they differed by 0.6 and 0.7 eV (19 and 66%). In 6 cases the energy at some charge differed by over 0.1 eV, so the other charges and the levels are less sure. On 67 bindings in 14 semiconductors, r²SCAN in VASP differed by 0.024 eV (2%) on average, and at most by 0.18 eV (43%), for Cu in InP. That leaves out five in which VASP ended in another spin state, and those in which it gave no value. In 58 tests of r²SCAN, PBEsol and RPBE on small cells, these settings gave forces within 0.5% of those at 600 eV with the default cores.", "charge": {"at_the_core": 0, "in_the_perfect_crystal": 0}, "binding_energy_eV": {"r²SCAN": 0.33, "HSE06": 0.33, "dielectric-dependent r²SCAN hybrid": 0.33}, "agreement": "All find attraction. They span 0.00 eV, or 0% of their mean size.", "by_charge": {"+2": {"r²SCAN at the core": "leaves holes in a band", "r²SCAN in the perfect crystal": "leaves holes in a band"}, "0": {"r²SCAN at the core": "4 Si at 2.52–2.60 Å, 0.0 μB", "r²SCAN in the perfect crystal": "4 Si at 2.53 Å, 0.0 μB", "binding_eV": {"r²SCAN": 0.33, "HSE06": 0.33}}, "−2": {"r²SCAN at the core": "leaves electrons in a band", "r²SCAN in the perfect crystal": "leaves electrons in a band"}}, "charge_levels": {"about": "Transitions between the charges that count, in eV above the perfect crystal's valence edge, so with no shallow, hydrogen-like ones. HSE06 has only the charges that r²SCAN makes stable in or near its gap, at the core or in the crystal. The core's are given only within the window in which the clean core stays neutral, as judged by the clean array's bands and by opening a bond to trap two carriers.", "r²SCAN": {"crystal's_gap": 0.77, "in_the_perfect_crystal": "none found", "window": [0.14, 0.73], "at_the_core": "none found", "binding_eV_with_the_Fermi_level_at_the_window's_ends": [0.33, 0.33]}, "HSE06": {"crystal's_gap": 1.15, "in_the_perfect_crystal": "none found", "window": [0.16, 1.11], "at_the_core": "none found", "binding_eV_with_the_Fermi_level_at_the_window's_ends": [0.33, 0.33]}}, "by_place": {"about": "r²SCAN's binding at each unlike place that it relaxed, with the charge 0 there and in the perfect crystal.", "columns": ["x from the core's middle (Å)", "y", "the clean site's volume (% over the crystal's)", "nearest atoms", "binding (eV)"], "rows": [[-0.5, -3.2, 5.3, "4 Si at 2.52–2.60 Å", 0.33], [-0.5, -3.2, 3.7, "4 Si at 2.52–2.61 Å", 0.32], [1.7, -2.5, 5.3, "4 Si at 2.55–2.58 Å", 0.29], [-1.8, -0.2, 8.3, "4 Si at 2.55–2.57 Å", 0.24], [0.1, 0.8, 1.1, "4 Si at 2.50–2.66 Å", 0.1], [-9.5, -8.8, 0.1, "4 Si at 2.53–2.54 Å", 0.01, "between the dislocations"], [-1.1, 3.9, -5.0, "4 Si at 2.49–2.53 Å", -0.27]]}, "structures_in_r²SCAN": {"about": "Of the main states. Atoms are given in Å from the guest, with z along the line, and at the core y normal to {111}. The crystal's nearest neighbours are 2.36 Å apart. A Löwdin charge depends on its basis, and suits only a comparison of the two places.", "clean_core": {"period_ang": 7.7, "in_7.70_ang_of_line": {"rings_of_3_4_5_or_7_atoms": {"5": 3}, "atoms_without_their_four_usual_neighbours": {}}, "shortest_and_longest_bonds_ang": {"Si–Si": [2.31, 2.46]}, "least_and_greatest_bond_angle_deg": [90, 126]}, "at_the_core": {"ang_from_the_core's_middle": 3.3, "side": "away from the extra half-plane (stretched)", "clean_site's_Voronoi_volume_percent_over_the_crystal's": 5.3, "clean_site's_neighbours": {"Si": 4}, "electron's_potential_energy_at_the_clean_site_over_the_far_atoms'_eV": -0.22, "nearest_atoms": "4 Si at 2.52–2.60 Å", "ang_off_its_site": 0.05, "host_atoms_that_moved_over_0.3_bonds": 0, "Lowdin_charge_e": 0.17, "moment_added_to_the_cell_muB": 0.0, "atoms": ["Sn 0.00 0.00 0.00", "Si -1.29 0.78 2.02", "Si -0.02 -2.57 0.10", "Si 2.43 0.76 0.45", "Si -1.29 0.79 -2.12", "Si 3.43 -0.10 -1.51", "Si -1.53 3.08 1.56", "Si 0.00 -0.02 -3.86", "Si 1.12 -3.27 -1.80", "Si 0.00 -0.02 3.91", "Si -3.47 -0.10 1.83", "Si -2.28 -3.27 0.00", "Si 1.12 -3.27 2.08", "Si -3.47 -0.09 -2.07", "Si 2.52 3.09 0.89", "Si 2.28 0.70 -3.43", "Si 3.45 -0.12 2.37", "Si -1.39 3.12 -2.45"]}, "in_the_perfect_crystal": {"nearest_atoms": "4 Si at 2.53 Å", "ang_off_its_site": 0.0, "host_atoms_that_moved_over_0.3_bonds": 0, "Lowdin_charge_e": 0.17, "moment_added_to_the_cell_muB": 0.0, "relaxation_volume_from_the_cell's_pressure_ang3": 11.8, "atoms": ["Sn 0.00 0.00 0.00", "Si 1.20 -0.85 2.06", "Si 1.20 -0.85 -2.06", "Si -2.39 -0.85 0.00", "Si 0.00 2.53 0.00", "Si 0.00 0.00 3.89", "Si 0.00 0.00 -3.89", "Si -3.38 0.00 1.95", "Si -3.38 0.00 -1.95", "Si -2.25 -3.18 0.00", "Si 2.25 3.18 0.00", "Si 3.38 0.00 1.95", "Si -1.12 3.19 1.95", "Si 3.38 0.00 -1.95", "Si 1.13 -3.18 1.95", "Si -1.12 3.19 -1.95", "Si 1.13 -3.18 -1.95"]}}, "run_times": ["r²SCAN relaxation of the host alone in the dipole's cell, with a search for lower electronic states, in our DFT code (576 atoms): 293 s on 32 vCPUs (AMD EPYC).", "a search of a defect's sites and shapes, with the learned potential PET-MAD, 2 runs (576 atoms): 202 to 245 s each on 16 vCPUs (AMD EPYC).", "r²SCAN relaxation of the defect in the dipole's cell, with a search for lower electronic states, in our DFT code, 13 runs (576 atoms): 296 to 543 s each on 32 vCPUs (AMD EPYC).", "relaxations with a learned potential, and not DFT, 6 runs (576 atoms): 4 to 11 s each on one shared H100.", "HSE06 single point of the defect in the dipole's cell, with a search for lower electronic states, in our DFT code (576 atoms): 47 s on one H100.", "HSE06 single point of the host alone in the dipole's cell, with a search for lower electronic states, in our DFT code (576 atoms): 46 s on one H100.", "r²SCAN relaxation of carriers that the clean core traps, in the dipole's cell, with a search for lower electronic states, in our DFT code, 2 runs (576 atoms): 335 to 360 s each on 32 vCPUs (AMD EPYC).", "dielectric-dependent r²SCAN hybrid single point of the defect in the dipole's cell, with a search for lower electronic states, in our DFT code (576 atoms): 62 s on one H200.", "dielectric-dependent r²SCAN hybrid single point of the host alone in the dipole's cell, with a search for lower electronic states, in our DFT code (576 atoms): 57 s on one H200.", "r²SCAN relaxation of the host alone in the perfect supercell, with a search for lower electronic states, in our DFT code (576 atoms): 321 s on 32 vCPUs (AMD EPYC).", "r²SCAN relaxation of the defect in the perfect supercell, with a search for lower electronic states, in our DFT code, 3 runs (576 atoms): 305 to 385 s each on 32 vCPUs (AMD EPYC).", "HSE06 single point of the defect in the perfect supercell, with a search for lower electronic states, in our DFT code (576 atoms): 48 s on one H100.", "HSE06 single point of the host alone in the perfect supercell, with a search for lower electronic states, in our DFT code (576 atoms): 47 s on one H100.", "dielectric-dependent r²SCAN hybrid single point of the defect in the perfect supercell, with a search for lower electronic states, in our DFT code (576 atoms): 59 s on one H200.", "dielectric-dependent r²SCAN hybrid single point of the host alone in the perfect supercell, with a search for lower electronic states, in our DFT code (576 atoms): 56 s on one H200."]}